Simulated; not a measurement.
{"title": "Cl* + H* → HCl(g), at the two atoms of one dimer (In–Cl and P–H) on InP(001)-2×4 with mixed dimers", "sort": "recombinative desorption", "process": "epitaxy on InP from the vapour, or its doping, pretreatment or contamination", "equation": "Cl* + H* → HCl(g)", "surface": "InP(001)-2×4 with mixed dimers: one In–P dimer on a whole layer of paired In atoms. It is clean but for the reacting site. The site is the two atoms of one dimer (In and P), of which the first bears Cl and the second H. In the equation, * marks a group on the surface.", "series": [{"series": "recombinative desorption, as the reaction changes (crystal: InP; face: (001)-2×4 with mixed dimers; cover of the other sites: none; site: the two atoms of one dimer)", "what_changes": "the reaction", "here": "Cl* + H* → HCl(g), at the two atoms of one dimer (In–Cl and P–H)"}, {"series": "recombinative desorption, as the crystal changes (reaction: Cl* + H* → HCl(g); face: (001)-2×4 with mixed dimers; cover of the other sites: none; site: the two atoms of one dimer)", "what_changes": "the crystal", "here": "InP, at the two atoms of one dimer (In–Cl and P–H)"}, {"series": "recombinative desorption, as the face changes (reaction: Cl* + H* → HCl(g); crystal: InP; cover of the other sites: none)", "what_changes": "the face", "here": "(001)-2×4 with mixed dimers, at the two atoms of one dimer (In–Cl and P–H)"}], "method": {"slab": "The slab has 7 atomic layers, and was built at the bulk's r²SCAN+rVV10 lattice constants. Its lowest two layers are held, as is the underside's ending of H on three dangling bonds in four. The top's reconstruction and cover were chosen, and weren't tested against others. For this record DFT relaxed all but the 56 held atoms of the slab's 126 (In₅₀P₅₀H₂₅Cl), in a periodic cell of 16.65 by 16.65 Å at 90° (2.77 nm²) that is 25 Å high.", "dft": "Plane-wave PAW DFT in our DFT code, with a cutoff of 510 eV (around which the plane waves fade out), the single k-point (0.25, 0.25), Gaussian smearing of 0.02 eV and a dipole correction. Each gas is one molecule in a box, at the same cutoff. Structures were converged on r²SCAN+rVV10's own forces, to 0.03 eV/Å unless a doubt says otherwise, by our optimiser, in which a learned potential only chooses the next point. Each energy is then a single point with a search for lower electronic states, magnetic ones included. The values in HSE06-D3(BJ), rev-vdW-DF2, RPBE and ωB97M-V are such single points on r²SCAN+rVV10's structures, and not those methods' own minima or saddles. RPBE has no dispersion term, so can put a state that dispersion binds, as it does a large adsorbed molecule, far too high.", "search": "Paths were searched with the potential PET-MAD (PET-MAD-S 1.6, learned from r²SCAN without spin), with D3(BJ) added. From 1 choice of reacting atoms it relaxed 95 poses with the bonds half made, tried to climb from 1 of them to saddles, and drove the bonds from 10 other starts, and found 11 paths, repeats included. One of the lowest paths was then tried in DFT. A lower path, or another reaction altogether, may exist.", "zero_point_terms": "They are harmonic, from the vibrations of 8 atoms at and around the reacting bonds, with all the others held. Each is for r²SCAN+rVV10's own states, and needn't suit a method whose value is between others.", "warnings": "The optimiser's points go through the program's interface for dynamics, which can warn of a trajectory's energy whenever the search jumps to an unrelated structure. A real change of electronic state at a given structure shows against its single point, and is then listed as a doubt."}, "known_errors": ["This sort of step missed our check against measurements. Against 6 measured barriers to the desorption of H₂ from Si, Ge and diamond, and of HCl and HBr from Ge, with zero-point terms added and the lowest of our mechanisms for each, r²SCAN+rVV10 was off by 0.33 eV on average (15% of their mean size), and too high in 4. On the same structures the error was 0.34 eV (15%) in HSE06-D3(BJ), 0.43 eV (19%) in rev-vdW-DF2, 0.49 eV (21%) in RPBE. Of 8 differences over 0.3 eV between those cases, r²SCAN+rVV10 had the right sign in 8, and was off by 0.63 eV (39%) on average. Most of the references rest on desorption peaks with an assumed prefactor, and are uncertain by about 15%. The largest misses, on diamond, are each for one mechanism. ", "In 94 random steps of this kind, a second search with two to four times the tries found a path more than 0.1 eV lower, or one with no barrier, in 6, where barriers averaged 1.0 eV. Six slower ones hadn't ended, and neither search can find a mechanism that wasn't among its routes.", "On our structures, mostly of non-metals, VASP's single points repeated 133 of r²SCAN+rVV10's barriers to 0.008 eV on average (1% of their mean size), and 159 reaction energies to 0.012 eV (1%). A finer k-mesh moved such values by under 0.01 eV on average (under 1%), and by 0.17 eV at most.", "Energies are electronic ones, extrapolated to no smearing, with no zero-point, thermal or entropy terms and no spin–orbit coupling. They hold for this slab and coverage, and the slab's size wasn't varied for this case."], "reacting_bonds": {"site_and_mechanism": "the two groups join and leave", "bonds_to_form": ["Cl126–H125"], "bonds_to_break": ["P3–H125"], "bonds_free_to_break_or_stay": ["In2–Cl126"]}, "outcome": "No saddle was found. The atoms were dragged into the product's bonding, and fell out of it when they were let go. So as far as it was followed, the step needs only the rise to the products apart. The rest of the way to the gas wasn't calculated.", "values": [{"quantity": "rise with no saddle", "definition": "The energy of the products apart less that of the surface before the step. r²SCAN+rVV10 found no saddle on the way. The other methods didn't test for one.", "eV": {"r²SCAN+rVV10": 1.59, "HSE06-D3(BJ)": 1.6, "rev-vdW-DF2": 1.39, "RPBE": 1.2, "ωB97M-V": 1.61}, "agreement": "The slab's 4 methods with dispersion span 0.22 eV, or 14% of r²SCAN+rVV10's value.", "zero_point_term_to_add_eV": {"r²SCAN+rVV10": -0.06}}, {"quantity": "reaction energy", "definition": "The energy of the products apart less that of the surface before the step. It's negative where the step releases energy. The surface after is the lowest of 2 relaxed forms.", "eV": {"r²SCAN+rVV10": 1.59, "HSE06-D3(BJ)": 1.6, "rev-vdW-DF2": 1.39, "RPBE": 1.2, "ωB97M-V": 1.61}, "agreement": "The slab's 4 methods with dispersion agree on the sign, and span 0.22 eV, or 14% of r²SCAN+rVV10's value. RPBE, without dispersion, has the same sign as r²SCAN+rVV10.", "zero_point_term_to_add_eV": {"r²SCAN+rVV10": -0.06}}], "states": {"about": "All of these are r²SCAN+rVV10's, unless a key names another method. An atom's number is its place in the cell, and a bonded neighbour is any atom within about 1.3 times the sum of the covalent radii, which at a saddle can be a mere contact. Energies count from the surface before the step, with any arriving gas far away. Stiff vibrations are the harmonic ones above 1300 cm⁻¹, of the atoms around the reacting bonds alone. A slab's gap and edges are those of the whole thin slab at its k-points, surface states and underside included, so they aren't the material's own. Those points omit Γ, so they can overstate even the slab's gap, and serve only to compare states. Where a molecule has no bound empty level, its LUMO is a state of its box. The dipole is the whole cell's, and is positive where its positive end is on top.", "in_order": [{"state": "the surface before the step", "is": "a minimum", "energy_eV": 0.0, "lengths_Å": {"Cl126–H125": 3.8, "P3–H125": 1.42, "In2–Cl126": 2.38}, "stiff_vibrations_per_cm": [2406], "bonded_neighbours_Å": {"In2": "Cl126 2.38, P3 2.71, In11 2.83, In10 2.83", "P3": "H125 1.42, In14 2.60, In15 2.60, In2 2.71", "H125": "P3 1.42", "Cl126": "In2 2.38"}, "bader_charges_e": {"In2": 0.73, "P3": -0.12, "H125": -0.49, "Cl126": -0.65}, "gap_eV": {"r²SCAN+rVV10": 1.33, "HSE06-D3(BJ)": 1.67}, "band_edges_from_the_vacuum_eV": {"r²SCAN+rVV10": {"highest_filled": -5.05, "lowest_empty": -3.72}, "HSE06-D3(BJ)": {"highest_filled": -5.17, "lowest_empty": -3.5}}, "dipole_e_Å": -0.35}, {"state": "the path's start", "is": "a minimum", "energy_eV": 0.0, "lengths_Å": {"Cl126–H125": 3.79, "P3–H125": 1.42, "In2–Cl126": 2.38}}, {"state": "the path's end", "is": "no minimum, but the point to which the atoms were dragged", "energy_eV": 1.41, "lengths_Å": {"Cl126–H125": 1.29, "P3–H125": 3.12, "In2–Cl126": 4.12}}, {"state": "the surface after the step", "is": "a minimum", "bonded_neighbours_Å": {"In2": "P3 2.56, In11 2.82, In10 2.82", "P3": "In2 2.56, In15 2.56, In14 2.56"}, "bader_charges_e": {"In2": 0.45, "P3": -0.83}, "gap_eV": {"r²SCAN+rVV10": 1.38, "HSE06-D3(BJ)": 1.7}, "band_edges_from_the_vacuum_eV": {"r²SCAN+rVV10": {"highest_filled": -4.67, "lowest_empty": -3.29}, "HSE06-D3(BJ)": {"highest_filled": -4.77, "lowest_empty": -3.07}}, "dipole_e_Å": 0.25}, {"state": "the leaving gas", "is": "a molecule of HCl", "lengths_Å": {"Cl126–H125": 1.28}, "stiff_vibrations_per_cm": [2972], "bonded_neighbours_Å": {"H125": "Cl126 1.28", "Cl126": "H125 1.28"}, "bader_charges_e": {"H125": 0.29, "Cl126": -0.29}, "homo_lumo_gap_eV": {"r²SCAN+rVV10": 7.77, "HSE06-D3(BJ)": 8.29}}]}, "structures": {"about": "Positions in Å of the reacting groups and the atoms that hold them, with the vacuum along +z. The slab is periodic in its plane, so two bonded atoms may be printed a cell apart. The minima and saddles are r²SCAN+rVV10's.", "the path's start": "In2 8.39 7.08 16.00; P3 8.39 9.74 15.52; In10 6.15 6.27 14.47; In11 10.63 6.30 14.46; In14 6.29 10.35 14.11; In15 10.49 10.33 14.11; H125 8.40 10.48 16.73; Cl126 8.39 7.07 18.38", "the surface after the step": "In2 8.39 7.45 15.47; P3 8.39 9.98 15.82; In10 6.03 6.27 14.45; In11 10.75 6.30 14.43; In14 6.47 10.35 14.17; In15 10.31 10.33 14.16"}, "run_times": ["relaxations with the learned potential PET-MAD and D3(BJ) (126 atoms): 36 s on 8 vCPUs (AMD EPYC).", "search for the step's paths with the learned potential PET-MAD and D3(BJ) (126 atoms): 405 s on 16 vCPUs (Intel Xeon).", "r²SCAN+rVV10 relaxation in our DFT code, with the learned potential PET-MAD choosing the steps, 3 runs (124 to 126 atoms): 136 to 620 s each on 16 vCPUs (AMD EPYC, Intel Xeon).", "r²SCAN+rVV10 single point in our DFT code, with a search for lower electronic states, 6 runs (124 to 126 atoms): 168 to 526 s each on 16 vCPUs (AMD EPYC, Intel Xeon).", "r²SCAN+rVV10 search for saddles and their ends in our DFT code, with the learned potential PET-MAD choosing the steps (126 atoms): 2,130 s on 16 vCPUs (AMD EPYC).", "r²SCAN+rVV10 relaxation of a molecule in our DFT code, with the learned potential PET-MAD choosing the steps (2 atoms): 52 s on 8 vCPUs (Intel Xeon).", "r²SCAN+rVV10 single point of a molecule in our DFT code, with a search for lower electronic states (2 atoms): 54 s on 8 vCPUs (Intel Xeon).", "rev-vdW-DF2 single point of a molecule in our DFT code, with a search for lower electronic states (2 atoms): 38 s on 8 vCPUs (Intel Xeon).", "RPBE single point of a molecule in our DFT code, with a search for lower electronic states (2 atoms): 17 s on 8 vCPUs (Intel Xeon).", "HSE06-D3(BJ) single point of a molecule in our DFT code, with a search for lower electronic states (2 atoms): 40 s on 8 vCPUs (Intel Xeon).", "ωB97M-V single point of a molecule in our DFT code, with a search for lower electronic states (2 atoms): 99 s on 8 vCPUs (Intel Xeon).", "rev-vdW-DF2 single point in our DFT code, with a search for lower electronic states, 2 runs (124 to 126 atoms): 108 to 267 s each on 16 vCPUs (AMD EPYC, Intel Xeon).", "RPBE single point in our DFT code, with a search for lower electronic states, 2 runs (124 to 126 atoms): 132 to 265 s each on 16 vCPUs (Intel Xeon).", "HSE06-D3(BJ) single point in our DFT code, with a search for lower electronic states (126 atoms): 3,080 s on 16 vCPUs (Intel Xeon).", "a run of our DFT code that needed more memory (126 atoms): 1,689 s on 16 vCPUs (Intel Xeon).", "ωB97M-V single point in our DFT code, with a search for lower electronic states (126 atoms): 3,504 s on 32 vCPUs (AMD EPYC 9755).", "HSE06-D3(BJ) single point in our DFT code, with a search for lower electronic states (124 atoms): 31 s on one H100.", "ωB97M-V single point in our DFT code, with a search for lower electronic states (124 atoms): 94 s on one H100.", "r²SCAN+rVV10 force constants by finite differences in our DFT code, 2 runs (124 to 126 atoms): 916 to 958 s each on 16 vCPUs (AMD EPYC).", "r²SCAN+rVV10 force constants by finite differences in our DFT code (2 atoms): 79 s on 8 vCPUs (Intel Xeon)."]}